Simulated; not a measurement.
{"formula": "Tl2FeF5", "space_group": "P4/mmm", "property": "refractive index and optical absorption", "method": {"name": "r²SCAN+U by independent particles, moved to HSE06's gap, without excitons, local fields, phonons or spin–orbit coupling", "program": "dft", "known_error": "We have no test on magnets, and in our tests on 54 other crystals with direct gaps over 1.2 eV, it missed the refractive index measured below the gap by 3% on average."}, "notes": ["In a magnet one shift for all transitions is crude, and those within an ion's own shell, which colour many such crystals, are missing. If p, d or f levels of Tl form a band edge, spin–orbit coupling mixes them, which can brighten a weak or forbidden transition, though not one that parity forbids, and can shrink the spread between polarisations.", "The onsets share the error of HSE06's gap. In our tests on 44 magnetic insulators of 3d metals, HSE06 missed the measured gap, mostly an edge of absorption, by 0.7 eV on average, and was usually too wide.", "The remaining notes are on the crystal's structure and ground state.", "In our tests on five chlorides and bromides, the gap in r²SCAN with a U was up to 1.5 eV too narrow. We have tested no fluoride, whose gap may be several eV too narrow.", "r²SCAN+U can choose the wrong magnetic order, or give one to a crystal that really has none."], "caution": "The crystal's structure or ground state is in some doubt; see the notes after the results.", "structure": {"cell": {"a": 6.21, "c": 3.944}, "sites": [["Tl", "2e", 0, 0.5, 0.5], ["Fe", "1a", 0, 0, 0], ["F", "1b", 0, 0, 0.5], ["F", "4j", 0.2184, 0.2184, 0]], "relaxed_in": "r²SCAN+U (U = 2.5 eV on Fe)", "starting_structure": "a calculated one from the Alexandria database"}, "values": {"refractive_index_at_long_wavelengths": 1.71, "electronic_permittivity": 2.94, "refractive_index_at_589_nm": 1.75, "birefringence_at_long_wavelengths": 0.009, "birefringence_at_589_nm": 0.009, "abbe_number": 30, "onset_of_direct_absorption_at_1_per_μm_eV": 4.38, "onset_above_band_gap_eV": 0.26, "onset_of_direct_absorption_at_10_per_μm_eV": 4.7, "direct_absorption_at_589_nm_per_μm": 0, "efficiency_of_an_ideal_solar_cell_0.5_μm_thick_by_direct_absorption_percent": 0.0}, "ground_state": {"method": "r²SCAN+U", "program": "dft", "energy_above_hull_meV_per_atom": 17, "magnetic_order": "antiferromagnetic"}, "notes_on_the_results": {"notes": ["Every transition is moved up by 0.87 eV, which makes the least direct gap 4.13 eV, as in HSE06. That is also its band gap, to within 0.02 eV.", "The transition across r²SCAN+U's least direct gap is weak: its Kane energy 2|p|²/m is 0.06 eV, as a mean over polarisations (0.10 across c and 0.00 along c). That is summed over the 2 transitions within about 0.03 eV of the lowest. The first transition at that point whose mean Kane energy is 1 eV or more lies 1.18 eV higher.", "Some polarisation reaches 1 per μm at 4.32 eV, and at 4.44 eV all of them do, a spread of 0.12 eV. By axis, it is first reached at 4.32 eV across c and 4.44 eV along c.", "Up to 11 eV, the mean ε₂, smoothed by 0.1 eV, has peaks of 0.51 at 4.7 eV, 4.4 at 8.0 eV, 4.4 at 9.1 eV and 2.3 at 10.0 eV.", "The remaining notes are on the crystal's structure and ground state.", "Another structure of this formula, one built by analogy with a form of Li₂FeF₅, in space group C2/c, lies 14 meV per atom below the crystal."]}, "run_times": {"this_property": ["HSE06 single point with band energies (16 atoms, 3×3×3 k-mesh, bands at 4 k-points, spin-polarised): 22 s on 16 vCPUs (AMD EPYC).", "r²SCAN+U single point with independent-particle optics (16 atoms, 5×5×5 k-mesh, 147 bands, k·p interpolation between the k-points, spin-polarised): 4.5 min on 4 vCPUs (Intel Xeon).", "r²SCAN+U single point with independent-particle optics (16 atoms, 5×5×5 k-mesh, 1 k-point for the optics, 39 empty bands, spin-polarised): 63 s on 4 vCPUs (Intel Xeon).", "Together these used 28 vCPU-minutes."]}}